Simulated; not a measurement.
{"formula": "AgMgSn2Te4", "space_group": "P2/m", "property": "electric field gradients and quadrupole couplings", "method": {"name": "r²SCAN+rVV10", "program": "dft", "known_error": "In our tests on 74 crystals, 83 quadrupole couplings of various elements lay typically 10% from the measured ones, and within 25% four times in five, though small ones can be far off."}, "notes": ["The gradients are for atoms at rest. Vzz is the tensor's principal value of largest size. A coupling is the size of eQVzz/h, for the isotope's tabulated quadrupole moment Q (Stone, IAEA, INDC(NDS)-0833, 2021). A site's number counts its element's sites in the structure's order.", "Spin–orbit coupling is left out, which can move the gradients at and beside Sn and Te. In our tests it moved some heavy elements' by next to nothing, and Bi's in Bi₂Se₃ by over half."], "caution": "Some of these results are doubtful; see the notes after them.", "values": {"sites": {"Ag": {"Vzz_1e21_V_per_m2": 0.64, "asymmetry": 0.43}, "Mg": {"Vzz_1e21_V_per_m2": 0.08, "asymmetry": 0.7, "Vzz_axis": "at 52° to its shortest bond (to Te)", "isotope": "25Mg", "quadrupole_coupling_size_MHz": 0.394, "highest_NQR_line_MHz": 0.11}, "Sn1": {"Vzz_1e21_V_per_m2": 0.83, "asymmetry": 0.18}, "Sn2": {"Vzz_1e21_V_per_m2": 0.76, "asymmetry": 0.06}, "Te1": {"Vzz_1e21_V_per_m2": 7.87, "asymmetry": 0.8}, "Te2": {"Vzz_1e21_V_per_m2": -9.03, "asymmetry": 0.41}}}, "structure": {"cell": {"a": 7.442, "b": 4.284, "c": 7.481, "beta": 109.55}, "sites": [["Ag", "1a", 0, 0, 0], ["Mg", "1f", 0, 0.5, 0.5], ["Sn", "1e", 0.5, 0.5, 0], ["Sn", "1g", 0.5, 0, 0.5], ["Te", "2m", 0.2342, 0, 0.7405], ["Te", "2n", 0.2345, 0.5, 0.2479]], "relaxed_in": "r²SCAN+rVV10", "starting_structure": "a calculated one from the Alexandria database"}, "ground_state": {"method": "r²SCAN+rVV10", "program": "dft", "energy_above_hull_meV_per_atom": 31, "magnetic_order": "none"}, "notes_on_the_results": {"notes": ["At Ag, Sn1, Sn2, Te1 and Te2, a coarser mesh of k-points may change the gradient by up to a quarter, or by 0.04 × 10²¹ V/m² where it is small.", "Where the asymmetry is near 1, Vzz's sign and axis say little."]}, "run_times": {"this_property": ["r²SCAN+rVV10 single point with electric field gradients, 2 runs (8 atoms): 23 s (864 k-points) and 38 s (1,760 k-points) on 16 vCPUs (AMD EPYC)."]}}